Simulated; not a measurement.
{"formula": "Sr2Au3ZnSb4", "space_group": "P-4m2", "property": "relaxed structure and formation energy", "method": {"name": "r²SCAN+rVV10", "program": "dft"}, "notes": ["A learned potential took the relaxation's first steps, and DFT finished it. No distortion of lower symmetry was looked for, except any that an order of spins or orbitals brings, so the crystal may be unstable against one.", "The values with spin–orbit coupling rest on a further run, with no atom moved. All the others leave it out.", "The hull is built from a list of measured and predicted phases of these elements, in the same method. Most of those were relaxed by a learned potential and then loosely by DFT, which in a few left the potential's cell as it was.", "In our tests the cohesive energies of 22 transition metals missed by 0.4 eV per atom on average, and a compound carries its elements' errors in proportion.", "The states at the Fermi level are averaged over about 0.1 eV.", "A label such as Au1 counts that element's sites, in the structure's order.", "Our list of phases has no other structure of this formula, so none was compared."], "structure": {"cell": {"a": 4.725, "c": 11.363}, "sites": [["Sr", "2g", 0, 0.5, 0.2439], ["Au", "1a", 0, 0, 0], ["Au", "2g", 0, 0.5, 0.6388], ["Zn", "1b", 0.5, 0.5, 0], ["Sb", "1c", 0.5, 0.5, 0.5], ["Sb", "1d", 0, 0, 0.5], ["Sb", "2g", 0, 0.5, 0.8713]], "relaxed_in": "r²SCAN+rVV10", "before_relaxation": {"source": "a calculated one from the Alexandria database", "space_group": "P-4m2", "cell": {"a": 4.79, "c": 11.541}, "sites": [["Sr", "2g", 0, 0.5, 0.2441], ["Au", "1a", 0, 0, 0], ["Au", "2g", 0, 0.5, 0.6396], ["Zn", "1b", 0.5, 0.5, 0], ["Sb", "1c", 0.5, 0.5, 0.5], ["Sb", "1d", 0, 0, 0.5], ["Sb", "2g", 0, 0.5, 0.8716]]}}, "values": {"formation_energy_eV_per_atom": -0.544, "energy_above_hull_meV_per_atom": 103, "cohesive_energy_eV_per_atom": 3.36, "band_gap_eV": 0.0, "states_at_fermi_level_per_eV_per_atom": 0.2, "unenhanced_sommerfeld_coefficient_mJ_per_K2_per_mol_of_atoms": 0.46, "density_g_per_cm3": 8.63, "volume_Å3_per_atom": 25.37, "magnetic_order": "none", "formation_energy_with_spin_orbit_eV_per_atom": -0.546, "band_gap_with_spin_orbit_eV": 0.0, "states_at_fermi_level_with_spin_orbit_per_eV_per_atom": 0.21, "dimensions_of_bonding": 3, "is_polar": false, "nearest_neighbours_Å": {"Au–Sb": 2.64, "Zn–Sb": 2.78, "Sr–Sb": 3.59}, "neighbours": {"Sr": "8 Sb (4 at 3.59 and 4 at 3.75 Å), 6 Au (4 at 3.60 and 2 at 3.64 Å) and 2 Zn at 3.64 Å [1 more Sb at 4.23 Å]", "Au1": "4 Sb at 2.78 Å, 4 Zn at 3.34 Å and 4 Sr at 3.64 Å", "Au2": "5 Sb (1 at 2.64 and 4 at 2.84 Å) and 4 Sr at 3.60 Å", "Zn": "4 Sb at 2.78 Å, 4 Au at 3.34 Å and 4 Sr at 3.64 Å", "Sb1 and Sb2": "4 Au at 2.84 Å, 4 Sb at 3.34 Å and 4 Sr at 3.75 Å [distorted cuboctahedron]", "Sb3": "3 Au (1 at 2.64 and 2 at 2.78 Å), 2 Zn at 2.78 Å and 4 Sr at 3.59 Å [1 more Sr at 4.23 Å]"}, "lowest_mixture_of_other_formulas": [{"formula": "SrAuSb", "space_group": "P6_3/mmc", "share_of_atoms": 0.6, "formation_energy_eV_per_atom": -1.002}, {"formula": "AuZn", "space_group": "P2_13", "share_of_atoms": 0.2, "formation_energy_eV_per_atom": -0.229, "structure_is_by_analogy": true}, {"formula": "Sb", "share_of_atoms": 0.2}], "energy_above_that_mixture_meV_per_atom": 103}, "notes_on_the_results": {"notes": ["The formation energy is relative to fcc Sr (ferromagnetic in r²SCAN+rVV10, unlike the real metal; the moments lower that metal by about 8 meV per Sr atom), fcc Au, hcp Zn and rhombohedral Sb.", "The AuZn in the mixture lies 6 meV per atom below a measured form, which is in space group Pm-3m (COD 1510322).", "No lower state came from starting with parallel spins."], "on_the_method": {"known_error": "On compounds with a large volume per atom in our tests, it missed measured formation enthalpies by 0.06 eV per atom and volumes by 1.7% on average. Its competing phases and elements may have used any of our builds. Put on one zero, their energies agreed within 0.13 meV per atom in nine of ten, but about one magnetic run in fifty ended in another state."}}, "run_times": {"relaxation_and_ground_state": ["The learned potential PET-MAD, first guess at the structure, which DFT may not use (10 atoms): 10 s on 4 vCPUs (Intel Xeon).", "r²SCAN+rVV10 single point, 5 runs (10 atoms): from 15 s (128 k-points, light settings) to 39 s (384 k-points) on 4 vCPUs, summing to 1.9 min.", "r²SCAN+rVV10 relaxation (10 atoms, 144 k-points, 5 steps): 8 s on 16 vCPUs (AMD EPYC).", "r²SCAN+rVV10 single point with band energies (10 atoms, 196 k-points, bands at 101 k-points): 18 s on 16 vCPUs (Intel Xeon).", "r²SCAN+rVV10 single point with density of states (10 atoms, 72 k-points, 576-point k-mesh for the density of states): 30 s on 16 vCPUs (Intel Xeon).", "r²SCAN+rVV10+SOC single point with density of states (10 atoms, 72 k-points, 576-point k-mesh for the density of states): 39 s on 16 vCPUs (Intel Xeon).", "Together these used 34 vCPU-minutes."]}}